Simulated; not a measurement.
{"formula": "YbMo2Al4", "space_group": "I4/mmm", "property": "surface energy and work function", "of": {"face": "(1 0 1)", "termination": "half a plane of Yb, with Mo at 1.04 Å beneath it as cut"}, "method": {"name": "r²SCAN on a slab", "program": "dft", "known_error": "In our r²SCAN tests on four faces of Fe and Ni, work functions were 0.25 to 1.0 eV too low, and Fe's mean surface energy matched measurement; other magnets' are untested."}, "notes": ["The slab was started in the crystal's magnetic order, and no other was tried at the face.", "The surface stress is rough: in our test on one face of a metal, it went from 0.8 to 1.9 N/m with the mesh and the thickness.", "The moments are sizes, for each element's outermost atoms, however deep those lie. Each is within a sphere whose radius is about 0.4 of its atom's shortest bond, so a change in that bond at the face changes the value by that alone.", "The cut leaves half of one plane on each side, and a face that ends in a whole plane can have very different values.", "The cut breaks 20.9 Yb–Al (2.90 to 3.24 Å), 13.9 Mo–Al (2.77 Å), 7.0 Al–Al (2.85 Å) and 3.5 Mo–Mo (2.65 Å) bonds per nm², for the two new faces together.", "The slab is bare and stoichiometric. A learned potential (PET-OMat) chose its cut and starting positions, from which r²SCAN relaxed it. A reconstruction may have been missed, and no other thickness was tried.", "The values leave out spin–orbit coupling.", "The remaining notes are on the crystal's structure and ground state.", "r²SCAN binds trivalent Yb too weakly, by about 0.6 eV for each Yb atom beyond its usual error, and divalent YbCl₂ by 0.4, in our tests against measurement. It also puts Yb's filled 4f levels too high, which narrows the gap of a compound of divalent Yb or closes it."], "caution": "The crystal's structure or ground state is in some doubt; see the notes after the results.", "values": {"surface_energy_J_per_m2": 1.81, "work_function_eV": 3.26, "tensile_surface_stress_averaged_over_directions_N_per_m": 1.5, "outer_atoms_move_out_from_slab_middle_A": {"Yb": -0.05}, "moment_within_spheres_of_topmost_atoms_μB": {"Yb": 0.0}, "their_moment_within_spheres_in_the_crystal_μB": {"Yb": 0.32}}, "structure": {"cell": {"a": 6.71, "c": 5.309}, "sites": [["Yb", "2a", 0, 0, 0], ["Mo", "4d", 0, 0.5, 0.25], ["Al", "8h", 0.3051, 0.3051, 0]], "relaxed_in": "r²SCAN", "starting_structure": "a calculated one from the Materials Project", "slab": {"atoms": 42, "thickness_A": 12.5, "surface_cell": {"a": 5.44, "b": 10.87, "gamma": 76.2}}}, "ground_state": {"method": "r²SCAN", "program": "dft", "energy_above_hull_meV_per_atom": 25, "magnetic_order": "antiferromagnetic", "kind_of_order_is_decided_in_this_method": false}, "notes_on_the_results": {"notes": ["Another cut of this face gives 1.9 J/m².", "The remaining notes are on the crystal's structure and ground state.", "The magnetic order is undecided, since the lowest states are too close to rank with confidence. DFT often gives a metal weak moments that the real one lacks, so this one's may not be real."]}, "run_times": {"this_property": ["The learned potential PET-OMat, first guess at the structure, which DFT may not use (14 atoms): 10 s on 4 vCPUs (AMD EPYC).", "The learned potential PET-OMat, screening and relaxations of candidate slabs, 3 runs (at most 96 atoms): from 29 s (1 face) to 3.5 min (12 faces) on 16 vCPUs, summing to 5.3 min.", "r²SCAN relaxation in a fixed cell, 5 runs (spin-polarised, cell with vacuum): from 57 s (28 atoms, 49 k-points, 5 steps) to 8.9 min (42 atoms, 28 k-points, 8 steps) on 16 vCPUs (AMD EPYC), summing to 22 min.", "r²SCAN single point, 7 runs (spin-polarised): from 53 s (14 atoms, 847 k-points) to 8.4 min (42 atoms, 50 k-points, cell with vacuum) on 16 vCPUs (AMD EPYC), summing to 17 min.", "Together these used 12 vCPU-hours.", "These runs were for 4 cuts of its faces together."]}}